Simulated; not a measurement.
{"formula": "C5H6ClNO4S2", "space_group": "P2_1/c", "property": "relaxed structure and formation energy", "method": {"name": "r²SCAN+rVV10", "program": "dft", "known_error": "On molecular and organic crystals with hydrogen in our tests, none with a Hubbard U, it put 14 formation energies 0.1 eV per atom below their measured enthalpies, and made volumes 5% too small, on average. Its competing phases and elements may have used any of our builds. Put on one zero, their energies agreed within 0.13 meV per atom in nine of ten, but about one magnetic run in fifty ended in another state."}, "notes": ["The hull is built from a list of measured and predicted phases of these elements, in the same method. Most of those were relaxed by a learned potential and then loosely by DFT, which in a few left the potential's cell as it was.", "The formation energy leaves out zero-point energy, which matters with so much hydrogen, and in our tests those of compounds rich in N–H bonds lay 0.06 to 0.19 eV per atom below their measured enthalpies.", "The cohesive energy is relative to free atoms, and not to free molecules.", "An organic compound can lie far above the hull and still keep, since its bonds change only over high barriers.", "The groups are judged by their atoms' distances, and leave out bonds to metals.", "A label such as C1 counts that element's sites, in the structure's order.", "The formation energy is relative to graphite, H₂ molecules, O₂ molecules, N₂ molecules, orthorhombic S₈ and Cl₂ molecules.", "Our list of phases has no other structure of this formula, so none was compared.", "In a crystal of molecules, the gap in r²SCAN+rVV10 was typically 35 to 45% narrower than by G₀W₀ in our tests."], "values": {"formation_energy_eV_per_atom": -0.508, "energy_above_hull_meV_per_atom": 211, "cohesive_energy_eV_per_atom": 4.52, "band_gap_eV": 4.28, "gap_is_direct": true, "least_direct_gap_eV": 4.28, "density_g_per_cm3": 1.79, "volume_Å3_per_atom": 11.91, "magnetic_order": "none", "covalent_groups_of_non_metals_per_formula_unit": {"C5H6ClNO4S2": 1}, "dimensions_of_bonding": 0, "is_polar": false, "nearest_neighbours_Å": {"H–N": 1.03, "C–H": 1.09, "C–O": 1.19, "C–S": 1.76, "C–Cl": 1.78}, "neighbours": {"C1": "2 H at 1.09 Å (109° apart), 1 O at 1.46 Å and 1 C at 1.51 Å (O–C–C 111°)", "C2": "2 O at 1.21 and 1.32 Å and 1 N at 1.38 Å", "C3": "3 H at 1.09 Å and 1 C at 1.51 Å", "C4": "1 O at 1.22 Å, 1 N at 1.36 Å (O–C–N 122°) and 1 S at 1.82 Å", "C5": "1 O at 1.19 Å, 1 S at 1.76 Å and 1 Cl at 1.78 Å", "H1, H2, H3, H4 and H6": "1 C at 1.09 Å", "H5": "1 N at 1.03 Å, facing 1 O at 1.84 Å (N–H···O 173°)", "O1, O3 and O4": "1 C at 1.19 to 1.22 Å", "O2": "2 C at 1.32 and 1.46 Å (116° apart)", "N": "1 H at 1.03 Å and 2 C at 1.36 and 1.38 Å (C–N–C 125°)", "S1 and S2": "1 C at 1.76 to 1.82 Å and 1 S at 2.05 Å (C–S–S 97 to 102°)", "Cl": "1 C at 1.78 Å"}, "lowest_mixture_of_other_formulas": [{"formula": "NH4Cl", "space_group": "P-43m", "share_of_atoms": 0.316, "formation_energy_eV_per_atom": -0.706, "structure_is_from": "the Materials Project"}, {"formula": "CO2", "space_group": "Pa-3", "share_of_atoms": 0.237, "formation_energy_eV_per_atom": -1.384, "structure_is_from": "the Materials Project"}, {"formula": "C", "share_of_atoms": 0.184}, {"formula": "H2O", "space_group": "R-3", "share_of_atoms": 0.158, "formation_energy_eV_per_atom": -1.067, "structure_is_from": "the Materials Project"}, {"formula": "S", "share_of_atoms": 0.105}], "energy_above_that_mixture_meV_per_atom": 211}, "measured": ["Measured at 173 K: a = 5.022 Å, b = 11.561 Å, c = 16.488 Å and β = 96.51° (Barany et al., The Journal of organic chemistry, 2015; COD 4036402). The relaxed volume is 4.8% smaller. In the measured cell, the relaxed fractional coordinates put every atom but H within 0.16 Å of its measured place, and every H within 0.32 Å. A measured place of H is often rough, above all where it was found with X-rays, which hardly see H and put it too near the atom that it is bonded to.", "Measured: volume 12.52 Å³/atom (173 K, diffraction)."], "structure": {"cell": {"a": 4.912, "b": 11.507, "c": 16.147, "beta": 97.31}, "sites": [["C", "4e", 0.0293, 0.1376, 0.1002], ["C", "4e", 0.0914, 0.1591, 0.5957], ["C", "4e", 0.2308, 0.604, 0.4542], ["C", "4e", 0.2291, 0.5428, 0.0821], ["C", "4e", 0.3633, 0.7267, 0.7209], ["H", "4e", 0.0061, 0.6572, 0.3361], ["H", "4e", 0.187, 0.0711, 0.1016], ["H", "4e", 0.192, 0.5888, 0.5183], ["H", "4e", 0.3094, 0.5238, 0.4299], ["H", "4e", 0.3872, 0.0947, 0.5254], ["H", "4e", 0.387, 0.6713, 0.4543], ["O", "4e", 0.0785, 0.64, 0.8576], ["O", "4e", 0.1572, 0.2387, 0.0667], ["O", "4e", 0.3642, 0.6146, 0.05], ["O", "4e", 0.4975, 0.7018, 0.2602], ["N", "4e", 0.2457, 0.0728, 0.5645], ["S", "4e", -0.0054, 0.5818, 0.1558], ["S", "4e", 0.0553, 0.7421, 0.6531], ["Cl", "4e", 0.4608, 0.5777, 0.7207]], "relaxed_in": "r²SCAN+rVV10", "before_relaxation": {"source": "a measured one from the Crystallography Open Database", "space_group": "P2_1/c", "cell": {"a": 5.022, "b": 11.561, "c": 16.488, "beta": 96.51}, "sites": [["C", "4e", 0.0265, 0.1401, 0.1004], ["C", "4e", 0.091, 0.1572, 0.5974], ["C", "4e", 0.2344, 0.6123, 0.4471], ["C", "4e", 0.2346, 0.5437, 0.0825], ["C", "4e", 0.367, 0.7248, 0.7182], ["H", "4e", 0.0017, 0.6552, 0.3421], ["H", "4e", 0.1479, 0.0727, 0.0995], ["H", "4e", 0.2104, 0.6055, 0.5051], ["H", "4e", 0.3021, 0.539, 0.4278], ["H", "4e", 0.349, 0.09, 0.5326], ["H", "4e", 0.3632, 0.6741, 0.4399], ["O", "4e", 0.0698, 0.6385, 0.8557], ["O", "4e", 0.152, 0.241, 0.0674], ["O", "4e", 0.3706, 0.6132, 0.0512], ["O", "4e", 0.4947, 0.7041, 0.2554], ["N", "4e", 0.2419, 0.0717, 0.5654], ["S", "4e", 0.0071, 0.5861, 0.1552], ["S", "4e", 0.0691, 0.7397, 0.6513], ["Cl", "4e", 0.4601, 0.5769, 0.7199]]}}, "notes_on_the_results": {"notes": ["DFT reaches this structure both by itself and after a learned potential has taken the relaxation's first steps. No distortion of lower symmetry was looked for, except any that an order of spins or orbitals brings, so the crystal may be unstable against one.", "The strongest bonds, judged by their lengths, form separate C₅H₆O₄NS₂Cl groups, and the shortest contact between those is H–O at 1.84 Å. Between atoms other than H it is O–N at 2.87 Å.", "No moments survive from a start with parallel spins.", "The band gap is direct, at the zone-boundary point k = (0.5, 0, 0). Here k is in the reciprocal axes of the conventional cell."]}, "run_times": {"relaxation_and_ground_state": ["The learned potential PET-MAD, first guess at the structure, which DFT may not use (76 atoms): 33 s on 4 vCPUs (AMD EPYC).", "r²SCAN+rVV10 single point, 2 runs (76 atoms, 12 k-points, spin-polarised): 25 to 32 s each on 16 vCPUs (Intel Xeon).", "r²SCAN+rVV10 relaxation, 5 runs (76 atoms): from 22 s (12 k-points, 2 steps) to 80 s (12 k-points, 16 steps) on 16 vCPUs (Intel Xeon), summing to 3.6 min.", "r²SCAN+rVV10 single point with band energies, 2 runs (76 atoms, 12 k-points): 8 s (bands at 5 k-points) and 47 s (bands at 44 k-points) on 16 vCPUs.", "Together these used 90 vCPU-minutes."]}}